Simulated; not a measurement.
{"material": "amorphous SiO₂/largely crystalline HfO₂ with an oxide layer of 75% Th and 25% Al", "family": "dipole layers between amorphous silica and largely crystalline hafnia", "design": {"dopant": "Th", "codopant": "Al", "share": 25}, "added_cations_1e14_per_cm2": {"Al": 1.81, "Th": 5.44}, "method": "Learned potentials made this structure. NEP89 quenched the two films, and PET-MAD relaxed them, and then, with every mass set to 25 u, melted the middle of the stack at 5000 K, held it at 3200 K for 4.5 ps, cooled it to 1400 K in 9 ps and then to 100 K, and relaxed it. r²SCAN at 500 eV (PAW, Γ point, dipole correction) then relaxed it for up to 12 steps, towards 0.12 eV/Å. Atoms tagged 0 stayed where the potentials put them, and those tagged 2 moved as one body. The undoped stacks' and crystalline oxides' values were calculated beforehand in the DFT code, with the same PAW files. A threshold shift is the vacuum step of a blank, which is the same stack with a layer of HfO₂, less this stack's.", "check_against_measurements": "This method missed its check: for six elements, differences between mean shifts were 0.32 V off, where 0.25 was allowed and predicting no change gives 0.44. That supports a large change's direction, and not its size. The other quantities are unchecked. Measured with Al alone, in other stacks: +40 mV for each 10¹⁴/cm² (Suarez-Segovia et al., IEEE Electron Device Letters), and +0.12 V for 0.56 nm of its oxide (Zheng et al., IEEE Transactions on Electron Devices, 2022). No measured shift was compared for Th.", "limits": "There is no silicon channel, gate metal or fixed charge, and the layer was put at the interface by hand. The potentials have no explicit long-range electrostatics. PET-MAD's energies favour large dipoles more than r²SCAN's do, so it probably exaggerates differences between layers. The slab's free faces can set its gap. The melt's height is fixed by an assumed volume for each oxide, which the added thickness mostly repeats.", "note": "This is one small glass. Its step scatters from glass to glass by 0.6 to 1.2 V, depending on the layer, so only the mean of many is a prediction. A state's shares are as the DFT code divides it among the atoms, and another division would give other shares.", "zero_of_the_shifts": "The blank only adds HfO₂ to HfO₂, which should shift nothing, yet its vacuum step lies 0.26 ± 0.05 V from that of the stack with no layer, for an unknown cause. So the zero of these shifts is unsure by about that much, and those from the blank were mostly more negative than the measured ones. This layer's mean shift is negative from the blank and positive from the stack with no layer, so the calculation doesn't show which way it moves a threshold.", "threshold_shift_of_all_cells_V": {"mean": -0.252, "standard_error": 0.064, "cells": 127, "mean_from_the_stack_with_no_layer": 0.019}, "r2SCAN": {"vacuum_step_hafnia_less_silica_eV": -1.205, "slab_gap_eV": 3.831, "highest_filled_state_shares": {"O": 0.95, "Si": 0.01, "Hf": 0.02, "Th": 0.01, "Al": 0.02}, "lowest_empty_state_shares": {"O": 0.41, "Si": 0.0, "Hf": 0.52, "Th": 0.07, "Al": 0.0}, "threshold_shift_V": 0.15, "largest_force_left_eV_per_angstrom": 1.172, "dopants": {"Al": {"effective_coordination_number": 3.93, "oxygen_bond_angstrom": 1.769, "share_of_its_oxygens_on_Si": 0.0, "share_of_its_oxygens_on_Hf": 0.75}, "Th": {"effective_coordination_number": 4.77, "oxygen_bond_angstrom": 2.284, "share_of_its_oxygens_on_Si": 0.21, "share_of_its_oxygens_on_Hf": 0.62}}, "Si_O_Si_bridges": 45, "oxygens_on_one_Si": 6, "O_O_bonds": 0}, "structure_from_the_learned_potentials": {"cell_angstrom": [10.5, 10.5, 30.0], "elements": "O Si O O O Si Si Si Si O O Si O O Si O O Si O O O Si O O O O O Si Si Si O O O O O Si O Si O Si O O O Si Si O O O Si Si O O Si O Si O O O O O O Si O O Si O O O O O O Si Hf O O Hf O Hf O Hf O O Hf O Hf O O O O O Hf Hf Hf O O Hf O O O Hf O Hf O Hf O O O O Hf Hf Hf Hf O Hf O O O Hf O O O O O Hf O Hf O O O O Hf O O O O Hf O O O O O Hf O O O Th O Th O O Th O O O O O O O Th Al O O Al O Th Th O", "tags": "00010110100001111010110111100011010001011100000110011110100001100101011122221121112222111111222122112222111122111222211221212211111221112122221111111111111111111111111", "positions_angstrom": [[9.705, 2.914, 5.548], [5.353, 4.503, 6.959], [2.316, 9.972, 6.073], [6.166, 3.625, 10.832], [0.91, 6.389, 7.889], [8.902, 5.943, 12.452], [4.68, 8.454, 13.339], [0.956, 6.766, 6.29], [10.231, 8.574, 13.386], [6.154, 0.969, 8.155], [7.594, 1.298, 5.986], [10.492, 2.656, 8.699], [0.578, 3.699, 7.603], [7.879, 8.742, 10.256], [4.871, 2.654, 11.12], [1.79, 7.412, 10.263], [2.016, 10.002, 10.52], [9.18, 1.547, 6.325], [5.332, 9.988, 10.235], [6.654, 5.392, 6.58], [1.318, 3.12, 11.752], [2.161, 8.578, 11.33], [1.204, 1.643, 9.077], [9.08, 9.429, 12.594], [0.961, 6.991, 16.468], [5.227, 1.384, 12.08], [9.894, 4.648, 12.443], [7.882, 5.614, 7.585], [3.874, 9.891, 6.61], [2.011, 6.292, 9.075], [9.747, 6.99, 13.44], [6.392, 6.294, 10.203], [5.508, 2.968, 6.442], [2.166, 5.456, 12.658], [10.183, 0.298, 5.975], [0.75, 9.684, 6.538], [4.953, 0.424, 5.907], [7.761, 7.174, 9.899], [9.308, 1.839, 7.924], [2.335, 4.367, 11.504], [9.942, 10.47, 10.275], [3.827, 3.699, 11.764], [0.666, 5.363, 5.466], [6.073, 1.426, 6.589], [3.725, 6.947, 6.772], [9.153, 5.271, 6.741], [5.13, 4.514, 8.58], [2.163, 4.911, 9.941], [10.189, 3.186, 11.7], [10.303, 4.247, 6.282], [4.221, 5.457, 6.315], [9.875, 3.245, 10.084], [0.896, 0.086, 9.512], [9.427, 2.077, 12.541], [6.314, 4.74, 9.672], [3.804, 10.355, 8.174], [8.789, 2.413, 15.604], [2.442, 7.147, 5.836], [4.506, 8.368, 6.535], [0.769, 9.697, 8.172], [0.193, 8.203, 6.073], [5.946, 10.498, 11.624], [5.943, 9.381, 12.75], [7.91, 7.113, 8.236], [4.909, 0.551, 9.124], [1.05, 8.553, 12.489], [7.689, 4.542, 8.806], [4.345, 1.929, 9.772], [3.37, 6.848, 8.368], [3.564, 8.555, 12.123], [8.861, 6.504, 10.91], [8.688, 9.888, 11.079], [0.887, 6.542, 24.095], [0.879, 2.54, 22.527], [0.887, 5.065, 22.711], [4.385, 1.288, 24.107], [1.523, 1.523, 19.883], [9.835, 6.555, 17.797], [2.637, 5.392, 24.527], [1.166, 7.411, 20.367], [9.031, 8.141, 17.072], [0.005, 9.237, 14.807], [6.134, 3.951, 23.001], [6.137, 0.14, 24.534], [0.883, 1.285, 24.107], [7.883, 10.319, 22.713], [5.924, 6.523, 20.35], [6.128, 9.071, 20.977], [4.775, 1.589, 16.736], [9.616, 9.431, 20.84], [4.53, 8.216, 20.08], [0.871, 9.368, 16.635], [7.886, 6.541, 24.098], [4.382, 7.789, 22.52], [0.885, 10.32, 22.706], [0.175, 0.079, 19.534], [2.634, 2.582, 24.481], [7.88, 2.542, 22.521], [9.262, 4.087, 20.806], [5.354, 3.241, 17.557], [6.138, 7.831, 24.475], [7.884, 1.29, 24.105], [4.386, 10.316, 22.718], [2.635, 3.95, 23.005], [10.262, 3.048, 17.95], [0.876, 8.631, 18.813], [4.684, 2.907, 19.466], [4.329, 10.154, 19.181], [6.135, 9.203, 23.003], [9.634, 9.206, 22.991], [7.94, 5.887, 20.499], [8.491, 3.77, 16.963], [8.238, 5.383, 18.577], [4.386, 6.536, 24.102], [2.629, 7.834, 24.472], [9.628, 2.586, 24.483], [7.881, 7.791, 22.512], [1.144, 3.636, 19.416], [1.02, 5.728, 18.98], [9.636, 5.396, 24.525], [4.384, 5.065, 22.712], [7.122, 9.798, 18.427], [9.636, 7.837, 24.462], [4.523, 4.926, 20.198], [4.382, 2.538, 22.522], [2.634, 9.202, 22.997], [3.158, 6.622, 20.058], [2.705, 3.977, 20.832], [1.472, 0.752, 16.685], [7.198, 2.816, 18.339], [7.756, 2.696, 20.294], [9.636, 0.142, 24.523], [6.135, 5.39, 24.526], [6.514, 4.316, 16.236], [9.05, 1.215, 20.015], [7.638, 10.14, 20.276], [2.63, 0.14, 24.526], [6.394, 4.158, 20.901], [7.885, 5.069, 22.71], [0.887, 7.791, 22.509], [6.132, 2.582, 24.476], [9.633, 3.953, 23.006], [9.607, 6.921, 20.17], [2.607, 9.024, 20.887], [4.395, 9.129, 14.757], [3.821, 1.245, 20.493], [4.824, 7.854, 18.129], [1.082, 5.342, 14.65], [9.798, 10.449, 17.751], [7.514, 5.594, 13.126], [7.869, 1.329, 14.047], [7.503, 0.473, 11.409], [7.311, 10.293, 15.766], [2.78, 8.851, 16.831], [6.442, 1.198, 20.662], [6.397, 2.903, 13.871], [9.551, 5.292, 16.244], [3.314, 5.502, 15.465], [4.924, 9.876, 16.824], [1.164, 2.466, 16.793], [5.119, 6.925, 13.506], [1.116, 3.39, 15.322], [8.283, 9.72, 17.11], [2.296, 3.355, 17.908], [5.637, 4.911, 14.121], [3.054, 6.592, 17.379], [4.58, 5.05, 18.227]]}, "structure_after_r2SCAN": {"cell_angstrom": [10.5, 10.5, 30.0], "elements": "O Si O O O Si Si Si Si O O Si O O Si O O Si O O O Si O O O O O Si Si Si O O O O O Si O Si O Si O O O Si Si O O O Si Si O O Si O Si O O O O O O Si O O Si O O O O O O Si Hf O O Hf O Hf O Hf O O Hf O Hf O O O O O Hf Hf Hf O O Hf O O O Hf O Hf O Hf O O O O Hf Hf Hf Hf O Hf O O O Hf O O O O O Hf O Hf O O O O Hf O O O O Hf O O O O O Hf O O O Th O Th O O Th O O O O O O O Th Al O O Al O Th Th O", "tags": "00010110100001111010110111100011010001011100000110011110100001100101011122221121112222111111222122112222111122111222211221212211111221112122221111111111111111111111111", "positions_angstrom": [[9.705, 2.914, 5.548], [5.353, 4.503, 6.959], [2.316, 9.972, 6.073], [6.177, 3.618, 10.812], [0.91, 6.389, 7.889], [8.836, 6.029, 12.423], [4.644, 8.731, 13.333], [0.956, 6.766, 6.29], [10.216, 8.632, 13.284], [6.154, 0.969, 8.155], [7.594, 1.298, 5.986], [10.492, 2.656, 8.699], [0.578, 3.699, 7.603], [7.849, 8.782, 10.141], [4.908, 2.638, 11.156], [1.778, 7.414, 10.248], [2.033, 10.004, 10.505], [9.18, 1.547, 6.325], [5.329, 9.949, 10.189], [6.654, 5.392, 6.58], [1.276, 3.194, 11.781], [2.185, 8.577, 11.303], [1.204, 1.643, 9.077], [9.071, 9.397, 12.436], [0.876, 7.228, 16.293], [5.307, 1.339, 12.077], [9.811, 4.707, 12.435], [7.882, 5.614, 7.585], [3.874, 9.891, 6.61], [2.011, 6.292, 9.075], [9.715, 7.058, 13.398], [6.381, 6.304, 10.187], [5.508, 2.968, 6.442], [2.239, 5.505, 12.599], [10.183, 0.298, 5.975], [0.75, 9.684, 6.538], [4.953, 0.424, 5.907], [7.744, 7.2, 9.873], [9.308, 1.839, 7.924], [2.35, 4.377, 11.481], [9.949, 10.51, 10.208], [3.823, 3.664, 11.756], [0.666, 5.363, 5.466], [6.073, 1.426, 6.589], [3.725, 6.947, 6.772], [9.153, 5.271, 6.741], [5.13, 4.514, 8.58], [2.185, 4.9, 9.916], [10.149, 3.253, 11.682], [10.303, 4.247, 6.282], [4.221, 5.457, 6.315], [9.883, 3.3, 10.059], [0.919, 0.09, 9.499], [9.372, 2.125, 12.473], [6.316, 4.742, 9.664], [3.804, 10.355, 8.174], [8.631, 2.615, 15.414], [2.442, 7.147, 5.836], [4.506, 8.368, 6.535], [0.769, 9.697, 8.172], [0.193, 8.203, 6.073], [6.007, 10.465, 11.536], [6.056, 9.297, 12.602], [7.91, 7.113, 8.236], [4.909, 0.551, 9.124], [1.09, 8.552, 12.479], [7.689, 4.542, 8.806], [4.359, 1.908, 9.815], [3.37, 6.848, 8.368], [3.618, 8.521, 12.043], [8.864, 6.566, 10.873], [8.686, 9.905, 10.96], [0.853, 6.958, 23.839], [0.844, 2.955, 22.271], [0.853, 5.481, 22.456], [4.351, 1.704, 23.852], [1.415, 1.962, 19.768], [9.731, 6.777, 17.599], [2.602, 5.807, 24.272], [1.008, 7.889, 20.124], [8.936, 8.339, 16.813], [-0.064, 9.43, 14.637], [6.1, 4.367, 22.745], [6.103, 0.555, 24.278], [0.849, 1.7, 23.851], [7.849, 10.734, 22.457], [5.852, 6.922, 20.097], [6.072, 9.469, 20.736], [4.573, 1.997, 16.535], [9.706, 9.819, 20.536], [4.474, 8.626, 19.829], [0.751, 9.522, 16.453], [7.851, 6.956, 23.842], [4.347, 8.204, 22.264], [0.851, 10.736, 22.45], [0.137, 0.579, 19.044], [2.6, 2.997, 24.226], [7.846, 2.957, 22.266], [9.324, 4.424, 20.554], [5.253, 3.587, 17.385], [6.103, 8.247, 24.219], [7.85, 1.705, 23.85], [4.352, 10.732, 22.463], [2.601, 4.365, 22.75], [10.136, 3.254, 17.87], [0.818, 9.003, 18.514], [4.627, 3.306, 19.306], [4.278, 10.564, 18.928], [6.1, 9.618, 22.747], [9.6, 9.621, 22.736], [7.816, 6.252, 20.234], [8.409, 3.96, 16.765], [8.13, 5.625, 18.359], [4.351, 6.951, 23.847], [2.594, 8.25, 24.217], [9.593, 3.001, 24.228], [7.846, 8.206, 22.257], [0.932, 4.049, 19.411], [0.884, 6.127, 18.871], [9.602, 5.812, 24.27], [4.35, 5.48, 22.456], [7.058, 10.005, 18.236], [9.601, 8.252, 24.207], [4.445, 5.321, 19.987], [4.347, 2.953, 22.266], [2.599, 9.618, 22.742], [3.082, 7.04, 19.786], [2.628, 4.402, 20.622], [1.386, 0.958, 17.138], [7.079, 3.094, 18.125], [7.697, 3.016, 20.061], [9.602, 0.557, 24.267], [6.101, 5.805, 24.27], [6.441, 4.576, 16.027], [8.973, 1.547, 19.693], [7.656, 10.443, 20.024], [2.596, 0.555, 24.27], [6.368, 4.553, 20.652], [7.85, 5.484, 22.454], [0.853, 8.206, 22.253], [6.098, 2.998, 24.221], [9.599, 4.369, 22.751], [9.426, 7.342, 19.849], [2.571, 9.462, 20.636], [4.271, 9.908, 14.389], [3.69, 1.623, 20.247], [4.686, 8.251, 17.865], [1.04, 5.336, 14.567], [9.597, 10.716, 17.348], [7.387, 5.786, 13.008], [7.646, 1.549, 13.884], [7.522, 0.512, 11.256], [7.095, 10.49, 15.564], [2.688, 9.126, 16.404], [6.443, 1.528, 20.419], [6.205, 3.129, 13.639], [9.564, 5.429, 16.084], [3.182, 5.579, 15.389], [4.755, 10.264, 16.586], [1.13, 2.696, 16.858], [5.0, 7.305, 14.029], [1.092, 3.372, 15.274], [8.125, 9.893, 16.856], [2.114, 3.807, 17.867], [5.458, 5.114, 14.005], [2.98, 6.889, 17.198], [4.552, 5.429, 18.024]]}, "run_times": ["melt and quench of 2 cells with the learned potential PET-MAD, 64 runs (167 atoms): 3,600 to 5,682 s each on 4 vCPUs (AMD EPYC).", "r²SCAN relaxation, 127 runs (167 atoms): 162 to 1,112 s each on 16 vCPUs (AMD EPYC, Intel Xeon).", "HSE06 single point, 4 runs (167 atoms): 688 to 862 s each on 16 vCPUs (AMD EPYC, Intel Xeon)."]}